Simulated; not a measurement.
{"formula": "TmNiO3", "space_group": "P2_1/c", "property": "relaxed structure and formation energy", "method": {"name": "r²SCAN+U (U = 2.4 eV on Ni)", "program": "our DFT code", "known_error": "On oxides and halides with a U in our tests, it missed measured formation enthalpies by 0.03 eV per atom and volumes by 1% on average. Its competing phases and elements may have used any of our builds. Put on one zero, their energies agreed within 0.13 meV per atom in nine of ten, but about one magnetic run in fifty ended in another state."}, "notes": ["The hull is built from a list of measured and predicted phases of these elements, in the same method. Most of those were relaxed by a learned potential and then loosely by DFT, which in a few left the potential's cell as it was.", "The energies of the metals with a U, and of O₂, F₂ and Cl₂, each have a shift that is fitted to measured formation enthalpies.", "A label such as Ni1 counts that element's sites, in the structure's order.", "The formation energy is relative to hcp Tm (taken without spin, though weak 5d moments would lower that metal by about 25 meV per atom in r²SCAN with 4f frozen), Ni's fitted energy and O₂'s fitted energy.", "Tm is calculated as trivalent, with its 4f electrons held in the core, so their moment and levels are left out. Its PAW file is pslibrary's, regenerated with an added f projector that was set by agreement with VASP.", "Holding 4f in the core leaves false steps in formation energy from one lanthanide to the next. In our tests against measurement, and relative to La₂O₃, the sesquioxides in plain r²SCAN are bound too weakly by 0.4 eV for each Pr, 0.25 for Nd and 0.1 for Sm, and too strongly by up to 0.1 for Tb to Er and 0.2 for Tm. Gd's and Lu's, with 4f in the valence, are 0.15 and 0.2 too weak on that scale. The steps are smaller in alloys. The energy above the hull mostly cancels these steps. A frozen 4f shell overstates the lanthanides' contraction. In our r²SCAN tests against measured cells, insulators' volumes were typically 2% too large with Pr or Nd and 1 to 2% too small with Dy to Tm, against 0.5% too large with Y, La or Lu. Tm's empty 4f level may really lie below the conduction band, and narrow the gap.", "In our tests on oxides of divalent Mn or Ni, the gap in r²SCAN with a U was mostly too narrow, by up to 1.8 eV.", "r²SCAN+U can choose the wrong magnetic order, or give one to a crystal that really has none."], "caution": "Some of these results are doubtful; see the notes after them.", "structure": {"cell": {"a": 5.103, "b": 5.487, "c": 8.922, "beta": 124.69}, "sites": [["Tm", "4e", 0.2271, 0.0784, 0.7494], ["Ni", "2a", 0, 0, 0], ["Ni", "2d", 0.5, 0, 0.5], ["O", "4e", 0.144, 0.1872, 0.4468], ["O", "4e", 0.2611, 0.7031, 0.4432], ["O", "4e", 0.3673, 0.0357, 0.2565]], "relaxed_in": "r²SCAN+U (U = 2.4 eV on Ni)", "before_relaxation": {"source": "a measured one from the Crystallography Open Database", "space_group": "P2_1/c", "cell": {"a": 5.145, "b": 5.504, "c": 8.984, "beta": 124.82}, "sites": [["Tm", "4e", 0.2294, 0.0754, 0.7497], ["Ni", "2a", 0, 0, 0], ["Ni", "2d", 0.5, 0, 0.5], ["O", "4e", 0.1491, 0.1894, 0.4495], ["O", "4e", 0.2622, 0.702, 0.4455], ["O", "4e", 0.3598, 0.0334, 0.2552]]}}, "values": {"formation_energy_eV_per_atom": -2.576, "energy_above_hull_meV_per_atom": 0, "band_gap_eV": 0.44, "gap_is_direct": false, "least_direct_gap_eV": 0.56, "density_g_per_cm3": 8.91, "volume_Å3_per_atom": 10.27, "magnetic_order_without_4f_moments": "ferromagnetic", "kind_of_order_is_decided_in_this_method": true, "net_moment_without_4f_moments_μB_per_formula_unit": 1.0, "dimensions_of_bonding": 3, "is_polar": false, "nearest_neighbours_Å": {"Ni–O": 1.88, "Tm–O": 2.19}, "neighbours": {"Tm": "8 O at 2.19 to 2.58 Å [1 more O at 3.07 Å]", "Ni1": "6 O (2 at 1.98, 2 at 2.01 and 2 at 2.03 Å) [NiO₆ octahedron]", "Ni2": "6 O (2 at 1.88, 2 at 1.90 and 2 at 1.92 Å) [NiO₆ octahedron]", "O1": "2 Ni at 1.90 and 2.03 Å (145° apart) and 3 Tm (1 at 2.24, 1 at 2.41 and 1 at 2.55 Å)", "O2": "2 Ni at 1.92 and 2.01 Å (145° apart) and 3 Tm (1 at 2.25, 1 at 2.39 and 1 at 2.58 Å)", "O3": "2 Ni at 1.88 and 1.98 Å (144° apart) and 2 Tm at 2.19 and 2.22 Å"}, "shortest_distances_of_other_pairs_Å": {"Tm–Ni": 2.95, "Tm–Tm": 3.6, "Ni–Ni": 3.67}, "lowest_mixture_of_other_formulas": [{"formula": "Ni7O8", "space_group": "Fm-3m", "share_of_atoms": 0.429, "formation_energy_eV_per_atom": -1.166, "structure_is_from": "our own calculations"}, {"formula": "Tm2O2(O2)", "space_group": "C2/m", "share_of_atoms": 0.429, "formation_energy_eV_per_atom": -3.439, "structure_is_by_analogy": true}, {"formula": "Tm2O3", "space_group": "Ia-3", "share_of_atoms": 0.143, "formation_energy_eV_per_atom": -4.104, "structure_is_from": "the Materials Project"}], "energy_above_that_mixture_meV_per_atom": -16}, "measured": ["Measured at an unlisted temperature: a = 5.145 Å, b = 5.504 Å, c = 8.984 Å and β = 124.82° (Alonso et al., Physical Review B 61, 1756, 2000; COD 1525570). The relaxed volume is 1.6% smaller. In the measured cell, the relaxed fractional coordinates put every atom within 0.04 Å of its measured place.", "Measured: volume 10.44 Å³/atom (diffraction)."], "notes_on_the_results": {"notes": ["DFT reaches this structure both by itself and after a learned potential has taken the relaxation's first steps. No distortion of lower symmetry was looked for, except any that an order of spins or orbitals brings, so the crystal may be unstable against one.", "Through its 8 O, Tm shares faces with 2 Ni, edges with 4 Tm and 4 Ni, and corners with 6 Tm and 2 Ni. Through its 6 O, each Ni shares faces with 2 Tm, edges with 4 Tm, and corners with 2 Tm and 6 Ni (Ni–O–Ni 144 to 145°).", "Another structure of this formula, one from the Materials Project in space group Pnma, lies 3 meV per atom above the crystal, which counts as a tie, and has nearly the same volume.", "The relaxed crystal is itself among the listed phases, one from the Materials Project, and the Materials Project or the COD lists a sample in its space group.", "Occupations of the d shells' natural orbitals, out of 1 for each spin, with U = 2.4 eV on Ni: Ni1, majority 1.00 × 2, 0.99, 0.94, 0.93 and minority 0.99 × 3, 0.20, 0.18; Ni2, majority 1.00 × 3, 0.71, 0.68 and minority 1.00 × 2, 0.99, 0.39, 0.36.", "The electrons with a U may settle in several states, and this is the lowest that a search found in this cell.", "The band gap is indirect, from the zone-boundary point k = (0.5, 0, 0) to a point near k = (0.34, 0.4, −0.31). Both edges of the gap belong to the majority spin. The least direct gap within one spin lies at the zone-boundary point k = (0, 0.5, 0.5). Here k is in the reciprocal axes of the conventional cell."]}, "run_times": {"relaxation_and_ground_state": ["The learned potential PET-OMat, first guess at the structure, which DFT may not use (20 atoms): 8 s on 4 vCPUs (Intel Xeon).", "Our DFT code, r²SCAN+U single point, 21 runs (20 atoms): from 12 s (24 k-points, spin-polarised, light settings) to 35 s (54 k-points, spin-polarised) on 4 vCPUs (AMD EPYC), summing to 9.7 min.", "Our DFT code, r²SCAN+U single point, 23 runs (spin-polarised): from 11 s (20 atoms, 100 k-points, light settings) to 1.8 min (40 atoms, 96 k-points) on 16 vCPUs, summing to 14 min.", "Our DFT code, r²SCAN+U search for the lowest filling of the orbitals, 4 runs (20 atoms, 12 k-points, spin-polarised, light settings): 16 to 45 s each on 4 vCPUs (AMD EPYC), summing to 2.4 min.", "Our DFT code, r²SCAN+U relaxation, 8 runs (spin-polarised): from 12 s (20 atoms, 54 k-points, 6 steps) to 1.7 min (40 atoms, 48 k-points, 9 steps) on 16 vCPUs (AMD EPYC), summing to 6.3 min.", "Our DFT code, r²SCAN+U single point, 4 runs (spin-polarised, light settings): from 23 s (20 atoms, 96 k-points) to 2.5 min (40 atoms, 48 k-points) on 16 vCPUs, summing to 5.0 min.", "Our DFT code, r²SCAN+U single point with band energies, 3 runs (20 atoms, 192 k-points, spin-polarised): from 24 s (bands at 30 k-points) to 34 s (bands at 62 k-points) on 16 vCPUs (AMD EPYC), summing to 85 s.", "Together these used 8.1 vCPU-hours."]}}